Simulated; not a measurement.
{"formula": "HgAs2", "space_group": "C2/m", "property": "lattice thermal conductivity", "of": {"temperature_K": 300}, "method": {"name": "harmonic phonons by finite displacements in r²SCAN+rVV10", "program": "Our DFT code for the forces and phonopy 4.13 for the interpolation, with our own scripts for the force constants and sums", "known_error": "In our tests of r²SCAN, 11 of 136 crystals with a measured structure had an imaginary mode, and in 7 crystals whose lowest mode was at 20i to 73i cm⁻¹, VASP's lay within 9 cm⁻¹ of it."}, "notes": ["The electrons are smeared by 0.15 eV, which weakens any anomaly that comes from the Fermi surface.", "In a metal an imaginary mode can depend on the functional: in our test on a compound without moments, one of about 70i cm⁻¹ in r²SCAN was a real 75 in PBEsol.", "The k-points can move a metal's low modes far: in our tests a denser mesh raised one by half in one metal, and made a large imaginary one real in another.", "Wavevectors q are in the reciprocal axes of the conventional cell.", "The values leave out spin–orbit coupling."], "structure": {"cell": {"a": 11.169, "b": 3.526, "c": 4.383, "beta": 112.46}, "sites": [["Hg", "2a", 0, 0, 0], ["As", "4i", 0.1919, 0, 0.8076]], "relaxed_in": "r²SCAN+rVV10", "starting_structure": "a calculated one from the Alexandria database"}, "values": {"conductivity_W_per_m_K": null}, "ground_state": {"method": "r²SCAN+rVV10", "program": "our DFT code", "energy_above_hull_meV_per_atom": 55, "magnetic_order": "none"}, "notes_on_the_results": {"notes": ["No conductivity was calculated, since the Boltzmann equation needs every phonon to be real.", "There are imaginary modes at 1 of the 6 wavevectors that were calculated. The lowest calculated mode is 18i cm⁻¹ at q = (0, 0, 1/2). It has 54% of its kinetic energy on Hg and 46% on As, and moves the atoms mostly along b. So the crystal, as calculated, would probably distort at 0 K, unless zero-point motion prevents it. Heat can make such a structure stable, which harmonic phonons can't show.", "The remaining notes are on the crystal's structure and ground state.", "Another structure of this formula, one built by analogy with a form of CdAs₂, in space group I4_122, lies 17 meV per atom below the crystal."]}, "run_times": {"this_property": ["Our DFT code, r²SCAN+rVV10 single point, 50 runs: from 18 s (3 atoms, 1,848 k-points) to 99 s (6 atoms, 2,240 k-points) on 16 vCPUs, summing to 31 min.", "phonopy, phonon spectrum and thermal properties from given force constants (3 atoms): 2 s on 4 vCPUs (AMD EPYC).", "phonopy, phonon density of states from given force constants (3 atoms): 2 s on 4 vCPUs (AMD EPYC).", "Together these used 8.3 vCPU-hours."]}}